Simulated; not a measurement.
{"formula": "Nb2MoO6", "space_group": "C2/m", "property": "electric field gradients and quadrupole couplings", "method": {"name": "r²SCAN+U (U = 2.7 eV on Mo)", "program": "dft", "known_error": "In our tests on 74 crystals, none a known magnet or with a U, 83 quadrupole couplings lay typically 10% from the measured ones, but small ones can be far off, and in four salts with nearly degenerate d orbitals Fe's Mössbauer splittings were mostly 1.6 to 3 times too large."}, "notes": ["The gradients are for atoms at rest. Vzz is the tensor's principal value of largest size. A coupling is the size of eQVzz/h, for the isotope's tabulated quadrupole moment Q (Stone, IAEA, INDC(NDS)-0833, 2021). A site's number counts its element's sites in the structure's order.", "The remaining notes are on the crystal's structure and ground state.", "The gap in r²SCAN+U may be too narrow, but a U on Mo or W can also open a gap in a crystal that is really a metal.", "r²SCAN+U can choose the wrong magnetic order, or give one to a crystal that really has none."], "caution": "The crystal's structure or ground state is in some doubt; see the notes after the results.", "structure": {"cell": {"a": 15.665, "b": 3.231, "c": 4.005, "beta": 104.56}, "sites": [["Nb", "4i", 0.3292, 0, 0.3425], ["Mo", "2a", 0, 0, 0], ["O", "4i", 0.1139, 0, 0.8097], ["O", "4i", 0.2671, 0, 0.754], ["O", "4i", 0.4355, 0, 0.7101]], "relaxed_in": "r²SCAN+U (U = 2.7 eV on Mo)", "starting_structure": "a calculated one from the Alexandria database"}, "values": {"sites": {"Nb": {"Vzz_1e21_V_per_m2": 7.67, "asymmetry": 0.62, "isotope": "93Nb", "quadrupole_coupling_size_MHz": 59.3, "highest_NQR_line_MHz": 9.57}, "Mo": {"Vzz_1e21_V_per_m2": 5.14, "asymmetry": 0.73, "isotope": "95Mo", "quadrupole_coupling_size_MHz": 2.73, "highest_NQR_line_MHz": 0.756}, "O1": {"Vzz_1e21_V_per_m2": -6.37, "asymmetry": 0.16, "isotope": "17O", "quadrupole_coupling_size_MHz": 3.94, "highest_NQR_line_MHz": 1.18}, "O2": {"Vzz_1e21_V_per_m2": 1.85, "asymmetry": 0.73, "isotope": "17O", "quadrupole_coupling_size_MHz": 1.15, "highest_NQR_line_MHz": 0.317}, "O3": {"Vzz_1e21_V_per_m2": -4.99, "asymmetry": 0.59, "isotope": "17O", "quadrupole_coupling_size_MHz": 3.09, "highest_NQR_line_MHz": 0.875}}}, "ground_state": {"method": "r²SCAN+U", "program": "dft", "energy_above_hull_meV_per_atom": 85, "magnetic_order": "ferrimagnetic"}, "notes_on_the_results": {"notes": ["By Löwdin's projections, Nb's d orbitals hold 3.24 electrons, and dxy + dx²−y² − (dxz + dyz)/2 − dz² is +0.11, with z along the axis of Vzz. These counts move charge from anions to cations, so they compare only between sites with like neighbours, and to about 0.03 electron. A positive imbalance makes Vzz more positive, but uneven p orbitals, which aren't counted, often outweigh it.", "The gradients are those of the magnetic state, whose order, uneven filling of the orbitals or slight distortion can give a site a gradient or an asymmetry that the structure's symmetry forbids. Where it makes a site's atoms differ, the largest is given. Vzz runs from −3.48 to +7.67 at Nb, from −6.37 to −5.60 at O1, from +1.10 to +1.85 at O2 and from −4.99 to −3.74 at O3. An NQR line leaves out the hyperfine field of that order, which would split it.", "The remaining notes are on the crystal's structure and ground state.", "The lowest calculated mixture of competing phases rests on the fitted energy of Mo, with which that metal's compounds are usually off by 0.1 eV for each of its atoms, and seldom by over 0.3. Alloys and other metal-rich compounds of Mo are left out in r²SCAN+U, and one of them might lower the mixture.", "A distortion to a lower symmetry shifts atoms by up to 0.08 Å, which is averaged out in the structure that is given.", "The electrons with a U may settle in several states, and this is the lowest that a search found in this cell.", "A U works against bonds between atoms of Mo or W, and favours moments in their place: in our tests with r²SCAN, it removed the pairs of MoO₂'s measured structure, and took the real La₂Mo₂O₇ from 9 to 67 meV per atom above the hull. Here such atoms have moments and lie near enough to bond, so those moments, the structure and any gap may be false, and the crystal may seem more stable than it is."]}, "run_times": {"this_property": ["r²SCAN+U single point with electric field gradients (36 atoms, 120 k-points, spin-polarised): 93 s on 16 vCPUs (AMD EPYC).", "r²SCAN+U single point (36 atoms, 120 k-points, spin-polarised): 3.0 min on 16 vCPUs (AMD EPYC).", "Together these used 72 vCPU-minutes."]}}